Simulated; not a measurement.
{"formula": "MnCrO4", "space_group": "P2_1/c", "property": "electric field gradients and quadrupole couplings", "method": {"name": "r²SCAN+U (U = 1.7 eV on Mn and 1 eV on Cr)", "program": "dft", "known_error": "In our tests on 74 crystals, none a known magnet or with a U, 83 quadrupole couplings lay typically 10% from the measured ones, but small ones can be far off, and in four salts with nearly degenerate d orbitals Fe's Mössbauer splittings were mostly 1.6 to 3 times too large."}, "notes": ["The gradients are for atoms at rest. Vzz is the tensor's principal value of largest size. A coupling is the size of eQVzz/h, for the isotope's tabulated quadrupole moment Q (Stone, IAEA, INDC(NDS)-0833, 2021). A site's number counts its element's sites in the structure's order.", "The gradients are those of the magnetic state, whose order, uneven filling of the orbitals or slight distortion can give a site a gradient or an asymmetry that the structure's symmetry forbids. Where it makes a site's atoms differ, the largest is given. An NQR line leaves out the hyperfine field of that order, which would split it.", "The remaining notes are on the crystal's structure and ground state.", "In our tests on oxides of divalent Mn or Ni, the gap in r²SCAN with a U was mostly too narrow, by up to 1.8 eV.", "r²SCAN+U can choose the wrong magnetic order, or give one to a crystal that really has none."], "caution": "Some of these results are doubtful; see the notes after them.", "values": {"sites": {"Mn": {"Vzz_1e21_V_per_m2": 2.51, "asymmetry": 0.72, "isotope": "55Mn", "quadrupole_coupling_size_MHz": 20.0, "highest_NQR_line_MHz": 5.55}, "Cr": {"Vzz_1e21_V_per_m2": -1.62, "asymmetry": 0.53, "isotope": "53Cr", "quadrupole_coupling_size_MHz": 5.86, "highest_NQR_line_MHz": 3.06}, "O1": {"Vzz_1e21_V_per_m2": -4.62, "asymmetry": 0.84, "isotope": "17O", "quadrupole_coupling_size_MHz": 2.86, "highest_NQR_line_MHz": 0.776}, "O2": {"Vzz_1e21_V_per_m2": 3.94, "asymmetry": 0.62, "isotope": "17O", "quadrupole_coupling_size_MHz": 2.44, "highest_NQR_line_MHz": 0.687}, "O3": {"Vzz_1e21_V_per_m2": 3.86, "asymmetry": 0.88, "isotope": "17O", "quadrupole_coupling_size_MHz": 2.39, "highest_NQR_line_MHz": 0.645}, "O4": {"Vzz_1e21_V_per_m2": 4.72, "asymmetry": 0.47, "isotope": "17O", "quadrupole_coupling_size_MHz": 2.92, "highest_NQR_line_MHz": 0.842}}}, "structure": {"cell": {"a": 5.475, "b": 8.28, "c": 8.088, "beta": 124.88}, "sites": [["Mn", "4e", 0.1542, 0.0566, 0.3812], ["Cr", "4e", 0.3525, 0.6867, 0.6193], ["O", "4e", 0.1466, 0.6448, 0.0605], ["O", "4e", 0.185, 0.5658, 0.4272], ["O", "4e", 0.3231, 0.2365, 0.8272], ["O", "4e", 0.4041, 0.5956, 0.8222]], "relaxed_in": "r²SCAN+U (U = 1.7 eV on Mn and 1 eV on Cr)", "starting_structure": "a calculated one from the Alexandria database"}, "ground_state": {"method": "r²SCAN+U", "program": "dft", "energy_above_hull_meV_per_atom": 88, "magnetic_order": "antiferromagnetic"}, "notes_on_the_results": {"notes": ["By Löwdin's projections, Mn's d orbitals hold 5.14 electrons, and dxy + dx²−y² − (dxz + dyz)/2 − dz² is 0.00, with z along the axis of Vzz. These counts move charge from anions to cations, so they compare only between sites with like neighbours, and to about 0.03 electron. A positive imbalance makes Vzz more positive, but uneven p orbitals, which aren't counted, often outweigh it.", "Where the asymmetry is near 1, Vzz's sign and axis say little.", "The remaining notes are on the crystal's structure and ground state.", "Another structure of this formula, one built by analogy with a form of MnMoO₄, in space group P2/c, lies 42 meV per atom below the crystal.", "Another structure of this formula, a measured one (COD 4336422) in space group Cmcm, lies 20 meV per atom below the crystal."]}, "run_times": {"this_property": ["r²SCAN+U single point with electric field gradients (48 atoms, 60 k-points, spin-polarised): 2.7 min on 16 vCPUs (Intel Xeon).", "r²SCAN+U single point (48 atoms, 60 k-points, spin-polarised): 83 s on 16 vCPUs (AMD EPYC).", "Together these used 65 vCPU-minutes."]}}